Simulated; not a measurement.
{"formula": "Sr5W3O14", "space_group": "Cc", "property": "band gap", "method": {"name": "HSE06, without phonons or spin–orbit coupling, but for the values that name the coupling", "program": "dft", "known_error": "In our tests on 25 oxides of early transition metals to which it gave 2 to 4 eV, HSE06 missed the measured gap, mostly an edge of absorption, by 0.4 eV on average, and was usually too wide."}, "notes": ["The change that spin–orbit coupling makes to the gap is from HSE06 made self-consistent with it.", "Coordinates of k are in the reciprocal axes of the conventional cell.", "The remaining notes are on the crystal's structure and ground state.", "The crystal's structure is within 0.1 Å of space group Aea2."], "structure": {"cell": {"a": 10.821, "b": 10.727, "c": 10.876, "beta": 89.99}, "sites": [["Sr", "4a", 0, 0.0003, 0], ["Sr", "4a", -0.0001, 0.5004, 0.0533], ["Sr", "4a", 0.0041, 0.2516, 0.278], ["Sr", "4a", 0.2417, 0.2637, 0.5362], ["Sr", "4a", 0.241, 0.2364, 0.0174], ["W", "4a", 0.2428, 0.4916, 0.7743], ["W", "4a", 0.2428, 0.0086, 0.779], ["W", "4a", 0.484, 0.25, 0.2766], ["O", "4a", 0.0111, 0.2049, 0.6122], ["O", "4a", 0.011, 0.2952, 0.941], ["O", "4a", 0.1266, 0.1275, 0.8214], ["O", "4a", 0.1267, 0.3724, 0.7321], ["O", "4a", 0.1522, 0.431, 0.4026], ["O", "4a", 0.1528, 0.0682, 0.1505], ["O", "4a", 0.1703, 0.3878, 0.168], ["O", "4a", 0.1709, 0.1121, 0.3854], ["O", "4a", 0.336, 0.39, 0.8854], ["O", "4a", 0.3364, 0.1103, 0.6681], ["O", "4a", 0.3531, 0.4316, 0.6521], ["O", "4a", 0.3535, 0.0695, 0.9011], ["O", "4a", 0.3748, 0.1286, 0.2324], ["O", "4a", 0.3746, 0.3712, 0.3209]], "relaxed_in": "r²SCAN", "starting_structure": "a calculated one from the Materials Project"}, "values": {"band_gap_eV": 3.84, "gap_type": "indirect", "valence_top_at": "zone-boundary point k = (1, 0, 0)", "conduction_bottom_at": "Γ", "least_direct_gap_eV": 4.07, "least_direct_gap_at": "Γ", "band_gap_with_spin_orbit_eV": 3.8, "least_direct_gap_with_spin_orbit_eV": 4.03}, "ground_state": {"method": "r²SCAN", "program": "dft", "energy_above_hull_meV_per_atom": 65, "band_gap_eV": 2.84, "band_gap_with_spin_orbit_eV": 2.79, "magnetic_order": "none"}, "run_times": {"this_property": ["HSE06 single point with band energies (44 atoms, 18 k-points, bands at 4 k-points): 68 s on 32 vCPUs (AMD EPYC).", "HSE06 single point (44 atoms, 8 k-points): 40 s on 16 vCPUs (AMD EPYC).", "HSE06+SOC single point (44 atoms, 8 k-points): 3.9 min on 32 vCPUs (AMD EPYC).", "Together these used 2.8 vCPU-hours."]}}